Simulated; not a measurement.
{"material": "MoNi₃ on α-Ga₂O₃(0001)", "family": "contacts to zinc oxide and gallium oxide", "design": {"semiconductor": "alpha-Ga2O3", "face": "(0001)", "contact": "MoNi3"}, "name": "MoNi₃ on α-Ga₂O₃(0001)", "semiconductor": "alpha-Ga2O3", "semiconductor_face": "(0001)", "contact": "MoNi3", "contact_structure": "relaxed from COD 1522820", "contact_space_group": "Pmmn", "spin": "none, so any magnetic order is left out", "terminating_element": null, "segregated_element": null, "method": "Periodic cells of alternating semiconductor and contact, each with two interfaces and its own orientation of the contact, which takes the strain. The learned potential PET-MAD chose each cell's endings and arrangement. Our DFT code then relaxed all but the semiconductor's middle in r²SCAN (PAW, 480 eV). A barrier joins r²SCAN's Fermi level to the bulk's HSE06 band edges through the electrostatic potential in that middle, with spin–orbit coupling in the valence edge. It and the interface energy are means of the cell's two interfaces. The interface energy is against the bulk semiconductor and the strained contact, whose strain energy is the learned potential's, at the chemical potentials given, which are in the middle of any range that is left free, and against the pure element for any added atoms. That with no reservoir has each cell at the potentials that favour it least, of those that the two crystals allow. A relaxation has settled once its forces are under 0.12 eV/Å and the next step promises under 0.03 eV, or once they are under 0.35 eV/Å and two steps have gained under 0.03 eV.", "check_against_measurements": {"summary": "This method failed its comparison with measurements on such contacts. Against published electron barriers of 28 contacts on ZnO and β-Ga₂O₃, it was 0.57 eV off (root mean square), and 0.28 eV too low on average. The difference between two contacts was 0.75 eV off, which is worse than the 0.25 eV of predicting none, as it makes barriers vary with the metal far more than measured ones do. Compounds and interface energies are unchecked. That comparison came before the search was made to favour stoichiometric faces, and a rerun of most of its cases was still worse than predicting none. The calculated gaps of ZnO and β-Ga₂O₃ are only 2.50 and 4.19 eV, against a measured 3.35 (as quoted in Allen's thesis, University of Canterbury, 2008) and 4.88 (as quoted by Mock et al., Physical Review B 96, 245205, 2017), so hole barriers are probably too low. So these values are this method's, and aren't known to be a real contact's.", "properties": {}}, "notes": ["every interface is clean and at 0 K; the search lets the outer 3 to 4 Å of each crystal mix, which for a reactive metal can take up most or all of the contact, as that may be only 11 Å thick", "the search is short and can miss the lowest arrangement, and the barriers have no image lowering or band bending", "the k-mesh is shifted to leave out the zone's centre, so states at a band's very edge aren't sampled; a negative barrier means that the Fermi level lies in the band, and its size is rough", "VASP supplied the band edges' small steps from the k-mesh to the true extrema, and the spin–orbit shift", "in choosing the cells, any more or less O than a stoichiometric face has was priced at whichever end of the semiconductor's range of chemical potentials favours it least"], "caution": "Some of these results are doubtful; see the notes after them.", "electron_barrier_eV": 1.05, "hole_barrier_eV": 3.58, "hse06_band_gap_eV": 4.62, "interface_energy_J_per_m2": 2.12, "interface_energy_with_no_reservoir_J_per_m2": 2.12, "values_are": "means over the cells", "cells_without_a_result": 0, "barrier_standard_error_eV": 0.19, "barrier_standard_error_is": "from the 0.27 eV by which such a contact's cells usually scatter", "chemical_potentials_against_the_elements_eV": {"Ga": -2.59, "O": -1.72, "Mo": -0.11, "Ni": -0.04}, "cells": [{"contact_face": "(001)", "contact_strains_percent": [2.8, 0.2], "area_angstrom2": 43.0, "formula": "Ga36Mo12Ni36O54", "electron_barrier_eV": 1.0, "hole_barrier_eV": 3.62, "interface_energy_J_per_m2": 2.01, "k_mesh": [6, 4, 1], "largest_force_eV_per_angstrom": 0.073, "relaxation_settled": true, "thickest_mixed_layer_angstrom": 0.0, "contact_atoms": 48, "contact_atoms_over_3.6_angstrom_from_the_semiconductors": 32, "structure_from_the_learned_potential": {"lattice_angstrom": [[4.984, 0.0, 0.0], [0.0, 8.633, 0.0], [-0.007, 0.46, 33.93]], "species": ["Mo", "Mo", "Ni", "Ni", "Ni", "Ni", "Ni", "Ni", "Ni", "Ni", "Ni", "Ni", "Ni", "Mo", "Ni", "Mo", "Ga", "Ga", "O", "O", "O", "O", "O", "O", "Ga", "Ga", "Ga", "Ga", "O", "O", "O", "O", "O", "O", "Ga", "Ga", "Ga", "Ga", "O", "O", "O", "O", "O", "O", "Ga", "Ga", "Ga", "Ga", "O", "O", "O", "O", "O", "O", "Ga", "Ga", "Ga", "Ga", "O", "O", "O", "O", "O", "O", "Ga", "Ga", "Ga", "Ga", "O", "O", "O", "O", "O", "O", "Ga", "Ga", "Ga", "Ga", "O", "O", "O", "O", "O", "O", "Ga", "Ga", "Ga", "Ga", "O", "O", "O", "O", "O", "O", "Ga", "Ga", "Ga", "Ga", "O", "O", "O", "O", "O", "O", "Ga", "Ga", "Mo", "Ni", "Mo", "Ni", "Ni", "Ni", "Ni", "Ni", "Ni", "Ni", "Ni", "Ni", "Ni", "Ni", "Mo", "Mo", "Mo", "Mo", "Ni", "Ni", "Ni", "Ni", "Ni", "Ni", "Ni", "Ni", "Ni", "Ni", "Ni", "Ni", "Mo", "Mo"], "cartesian_positions_angstrom": [[4.039, 3.007, -14.101], [4.059, 7.332, -14.089], [1.543, 7.323, -14.068], [1.556, 3.008, -14.065], [0.284, 5.177, -13.284], [2.8, 5.176, -13.28], [2.808, 0.846, -13.251], [0.321, 0.837, -13.233], [2.704, 7.336, -11.95], [0.393, 3.005, -11.912], [2.816, 3.008, -11.894], [0.262, 7.322, -11.854], [4.034, 5.058, -11.136], [1.526, 5.154, -11.166], [4.042, 0.913, -11.12], [1.603, 0.884, -11.068], [2.667, 7.196, -9.678], [4.936, 2.88, -9.629], [1.605, 5.638, -9.16], [1.65, 0.09, -9.104], [4.119, 4.446, -9.04], [4.048, 1.329, -9.03], [1.708, 2.731, -8.956], [4.261, 7.097, -8.842], [2.468, 4.259, -8.071], [0.004, 8.615, -8.04], [2.496, 1.43, -7.676], [4.929, 5.743, -7.66], [0.933, 4.327, -6.796], [0.783, 7.278, -6.761], [3.26, 2.969, -6.762], [0.776, 1.29, -6.747], [3.222, 5.602, -6.738], [3.434, 0.018, -6.733], [0.005, 2.868, -5.905], [2.488, 7.191, -5.898], [4.986, -0.001, -5.276], [2.504, 4.325, -5.282], [1.735, 8.5, -4.486], [4.232, 1.572, -4.493], [1.518, 2.878, -4.518], [4.239, 4.184, -4.501], [1.733, 5.881, -4.491], [4.006, 7.188, -4.506], [2.492, 1.439, -3.657], [0.0, 5.755, -3.657], [0.0, 2.878, -3.064], [2.492, 7.194, -3.064], [0.757, 4.445, -2.24], [3.249, 2.75, -2.24], [0.979, 1.439, -2.24], [3.249, 0.128, -2.24], [0.757, 7.066, -2.24], [3.471, 5.755, -2.24], [2.492, 4.316, -1.417], [0.0, 0.0, -1.417], [2.492, 1.439, -0.823], [0.0, 5.755, -0.823], [4.228, 1.311, 0.0], [1.736, 3.006, 0.0], [4.005, 4.316, 0.0], [1.736, 5.627, 0.0], [4.228, 7.322, 0.0], [1.513, 8.633, 0.0], [0.0, 2.878, 0.823], [2.492, 7.194, 0.823], [2.492, 4.316, 1.417], [4.984, 8.633, 1.417], [3.249, 5.884, 2.24], [0.757, 4.188, 2.24], [3.471, 2.878, 2.24], [0.757, 1.567, 2.24], [3.249, 8.505, 2.24], [0.979, 7.194, 2.24], [0.0, 5.755, 3.064], [2.492, 1.439, 3.064], [0.0, 2.878, 3.657], [2.492, 7.194, 3.657], [1.74, 2.745, 4.493], [4.227, 4.449, 4.486], [1.514, 5.762, 4.506], [4.226, 7.069, 4.491], [1.746, 0.132, 4.501], [4.011, 1.438, 4.518], [2.493, 4.318, 5.276], [4.996, 8.625, 5.283], [-0.003, 5.76, 5.898], [2.498, 1.449, 5.904], [0.942, 4.298, 6.733], [0.73, 7.349, 6.739], [3.268, 3.028, 6.746], [0.768, 1.348, 6.761], [3.276, 5.672, 6.762], [3.425, 8.622, 6.795], [2.437, 7.208, 7.662], [4.988, 2.886, 7.675], [2.498, 4.335, 8.04], [4.961, 0.059, 8.071], [1.769, 5.852, 8.842], [4.2, 1.587, 8.952], [1.554, 2.988, 9.029], [1.625, 8.504, 9.042], [4.141, 4.229, 9.111], [4.093, 7.318, 9.161], [2.446, 1.437, 9.625], [0.174, 5.76, 9.675], [4.089, 3.438, 11.068], [1.545, 3.402, 11.116], [4.01, 7.798, 11.166], [1.536, 7.89, 11.134], [2.747, 5.623, 11.853], [0.316, 1.31, 11.893], [2.877, 1.313, 11.91], [0.206, 5.62, 11.948], [2.804, 3.48, 13.234], [0.308, 3.472, 13.247], [0.3, 7.776, 13.279], [2.767, 7.775, 13.282], [4.04, 1.308, 14.065], [4.026, 5.627, 14.067], [1.556, 5.618, 14.09], [1.538, 1.311, 14.103], [4.032, 7.786, 15.459], [4.04, 3.466, 15.438], [1.54, 7.784, 15.491], [1.55, 3.466, 15.468], [2.795, 5.626, 16.269], [2.797, 1.31, 16.276], [0.29, 5.625, 16.265], [0.294, 1.312, 16.275], [2.782, 7.787, 17.664], [2.786, 3.467, 17.654], [0.303, 7.784, 17.66], [0.305, 3.467, 17.653], [4.031, 5.626, 18.44], [4.042, 1.312, 18.464], [1.539, 5.624, 18.47], [1.547, 1.31, 18.49]]}, "structure_relaxed_in_r2scan": {"lattice_angstrom": [[4.984, 0.0, 0.0], [0.0, 8.633, 0.0], [-0.007, 0.456, 33.875]], "species": ["Mo", "Mo", "Ni", "Ni", "Ni", "Ni", "Ni", "Ni", "Ni", "Ni", "Ni", "Ni", "Ni", "Mo", "Ni", "Mo", "Ga", "Ga", "O", "O", "O", "O", "O", "O", "Ga", "Ga", "Ga", "Ga", "O", "O", "O", "O", "O", "O", "Ga", "Ga", "Ga", "Ga", "O", "O", "O", "O", "O", "O", "Ga", "Ga", "Ga", "Ga", "O", "O", "O", "O", "O", "O", "Ga", "Ga", "Ga", "Ga", "O", "O", "O", "O", "O", "O", "Ga", "Ga", "Ga", "Ga", "O", "O", "O", "O", "O", "O", "Ga", "Ga", "Ga", "Ga", "O", "O", "O", "O", "O", "O", "Ga", "Ga", "Ga", "Ga", "O", "O", "O", "O", "O", "O", "Ga", "Ga", "Ga", "Ga", "O", "O", "O", "O", "O", "O", "Ga", "Ga", "Mo", "Ni", "Mo", "Ni", "Ni", "Ni", "Ni", "Ni", "Ni", "Ni", "Ni", "Ni", "Ni", "Ni", "Mo", "Mo", "Mo", "Mo", "Ni", "Ni", "Ni", "Ni", "Ni", "Ni", "Ni", "Ni", "Ni", "Ni", "Ni", "Ni", "Mo", "Mo"], "cartesian_positions_angstrom": [[4.045, 3.006, -14.09], [4.058, 7.336, -14.076], [1.546, 7.324, -14.035], [1.558, 3.013, -14.023], [0.281, 5.177, -13.267], [2.806, 5.181, -13.267], [2.814, 0.849, -13.233], [0.317, 0.848, -13.219], [2.727, 7.335, -11.929], [0.38, 3.009, -11.895], [2.823, 3.011, -11.89], [0.282, 7.326, -11.863], [4.029, 5.066, -11.12], [1.529, 5.152, -11.157], [4.054, 0.905, -11.088], [1.604, 0.887, -11.054], [2.657, 7.193, -9.67], [4.928, 2.893, -9.633], [1.59, 5.639, -9.129], [1.655, 0.087, -9.062], [4.118, 4.448, -8.988], [4.048, 1.342, -8.986], [1.695, 2.735, -8.914], [4.24, 7.108, -8.797], [2.463, 4.26, -8.059], [0.007, 8.618, -8.028], [2.493, 1.431, -7.678], [4.933, 5.741, -7.668], [0.937, 4.333, -6.757], [0.781, 7.276, -6.731], [3.254, 2.968, -6.728], [0.777, 1.287, -6.712], [3.227, 5.602, -6.708], [3.434, 0.029, -6.697], [0.004, 2.868, -5.907], [2.494, 7.19, -5.901], [4.987, -0.001, -5.278], [2.502, 4.324, -5.286], [1.732, 8.499, -4.464], [4.235, 1.568, -4.47], [1.517, 2.881, -4.495], [4.234, 4.184, -4.479], [1.737, 5.879, -4.469], [4.007, 7.192, -4.484], [2.492, 1.439, -3.657], [0.0, 5.755, -3.657], [0.0, 2.878, -3.064], [2.492, 7.194, -3.064], [0.757, 4.445, -2.24], [3.249, 2.75, -2.24], [0.979, 1.439, -2.24], [3.249, 0.128, -2.24], [0.757, 7.066, -2.24], [3.471, 5.755, -2.24], [2.492, 4.316, -1.417], [0.0, 0.0, -1.417], [2.492, 1.439, -0.823], [0.0, 5.755, -0.823], [4.228, 1.311, 0.0], [1.736, 3.006, 0.0], [4.005, 4.316, 0.0], [1.736, 5.627, 0.0], [4.228, 7.322, 0.0], [1.513, 8.633, 0.0], [0.0, 2.878, 0.823], [2.492, 7.194, 0.823], [2.492, 4.316, 1.417], [4.984, 8.633, 1.417], [3.249, 5.884, 2.24], [0.757, 4.188, 2.24], [3.471, 2.878, 2.24], [0.757, 1.567, 2.24], [3.249, 8.505, 2.24], [0.979, 7.194, 2.24], [0.0, 5.755, 3.064], [2.492, 1.439, 3.064], [0.0, 2.878, 3.657], [2.492, 7.194, 3.657], [1.742, 2.748, 4.471], [4.223, 4.45, 4.464], [1.515, 5.758, 4.484], [4.229, 7.071, 4.469], [1.741, 0.132, 4.479], [4.008, 1.436, 4.495], [2.494, 4.318, 5.279], [4.994, 8.626, 5.287], [0.0, 5.76, 5.901], [2.495, 1.449, 5.908], [0.94, 4.288, 6.699], [0.733, 7.348, 6.71], [3.269, 3.03, 6.714], [0.762, 1.348, 6.729], [3.272, 5.674, 6.733], [3.428, 8.617, 6.759], [2.44, 7.21, 7.67], [4.985, 2.886, 7.68], [2.498, 4.332, 8.03], [4.954, 0.057, 8.061], [1.747, 5.842, 8.799], [4.186, 1.582, 8.914], [1.555, 2.975, 8.988], [1.625, 8.503, 8.99], [4.144, 4.232, 9.066], [4.08, 7.311, 9.132], [2.436, 1.425, 9.635], [0.164, 5.758, 9.674], [4.091, 3.432, 11.057], [1.557, 3.412, 11.091], [4.015, 7.798, 11.161], [1.531, 7.883, 11.124], [2.768, 5.623, 11.867], [0.324, 1.307, 11.894], [2.866, 1.309, 11.898], [0.229, 5.616, 11.933], [2.802, 3.47, 13.224], [0.315, 3.469, 13.238], [0.307, 7.77, 13.27], [2.765, 7.774, 13.272], [4.044, 1.305, 14.027], [4.031, 5.626, 14.039], [1.558, 5.616, 14.082], [1.546, 1.311, 14.096], [4.033, 7.783, 15.447], [4.04, 3.464, 15.426], [1.542, 7.783, 15.477], [1.551, 3.464, 15.455], [2.803, 5.622, 16.238], [2.805, 1.309, 16.244], [0.287, 5.623, 16.232], [0.291, 1.31, 16.242], [2.779, 7.785, 17.647], [2.783, 3.465, 17.637], [0.311, 7.785, 17.642], [0.312, 3.465, 17.635], [4.034, 5.624, 18.404], [4.043, 1.311, 18.426], [1.54, 5.624, 18.432], [1.548, 1.31, 18.454]]}}, {"contact_face": "(100)", "contact_strains_percent": [0.2, -2.4], "area_angstrom2": 43.0, "formula": "Ga40Mo14Ni42O60", "electron_barrier_eV": 1.09, "hole_barrier_eV": 3.54, "interface_energy_J_per_m2": 2.24, "rough_electron_barriers_at_the_semiconductors_upper_and_lower_faces_from_the_field_in_its_middle_eV": [1.24, 0.94], "k_mesh": [6, 4, 1], "largest_force_eV_per_angstrom": 0.202, "relaxation_settled": false, "thickest_mixed_layer_angstrom": 0.0, "contact_atoms": 56, "contact_atoms_over_3.6_angstrom_from_the_semiconductors": 40, "structure_from_the_learned_potential": {"lattice_angstrom": [[4.984, 0.0, 0.0], [0.0, 8.633, 0.0], [-1.833, -2.58, 38.426]], "species": ["Mo", "Mo", "Ni", "Ni", "Ni", "Ni", "Ni", "Ni", "Ni", "Ni", "Ni", "Ni", "Ni", "Ni", "Mo", "Mo", "Ga", "O", "Ga", "O", "O", "O", "O", "O", "Ga", "Ga", "Ga", "Ga", "O", "O", "O", "O", "O", "O", "Ga", "Ga", "Ga", "Ga", "O", "O", "O", "O", "O", "O", "Ga", "Ga", "Ga", "Ga", "O", "O", "O", "O", "O", "O", "Ga", "Ga", "Ga", "Ga", "O", "O", "O", "O", "O", "O", "Ga", "Ga", "Ga", "Ga", "O", "O", "O", "O", "O", "O", "Ga", "Ga", "Ga", "Ga", "O", "O", "O", "O", "O", "O", "Ga", "Ga", "Ga", "Ga", "O", "O", "O", "O", "O", "O", "Ga", "Ga", "Ga", "Ga", "O", "O", "O", "O", "O", "O", "Ga", "Ga", "Ga", "Ga", "O", "O", "O", "O", "O", "O", "Ga", "Ga", "Mo", "Mo", "Ni", "Ni", "Ni", "Ni", "Ni", "Ni", "Ni", "Ni", "Ni", "Ni", "Ni", "Ni", "Mo", "Mo", "Ni", "Ni", "Ni", "Ni", "Ni", "Ni", "Mo", "Mo", "Ni", "Ni", "Ni", "Ni", "Ni", "Ni", "Mo", "Mo", "Ni", "Ni", "Ni", "Ni", "Ni", "Ni", "Mo", "Mo"], "cartesian_positions_angstrom": [[0.892, 0.359, -16.304], [0.875, 4.727, -16.305], [3.386, 4.687, -16.305], [4.586, 2.542, -16.308], [2.153, 2.536, -16.282], [3.365, 0.371, -16.272], [4.603, 6.863, -16.249], [2.155, 6.861, -16.249], [0.822, 1.832, -14.375], [2.166, 4.062, -14.314], [4.626, 4.024, -14.261], [0.894, 6.161, -14.237], [4.536, 8.304, -14.212], [2.097, 8.318, -14.181], [3.351, 1.866, -13.884], [3.413, 6.111, -13.608], [1.138, 3.016, -12.405], [3.122, 2.324, -12.048], [0.033, 8.51, -11.929], [3.557, 5.877, -11.846], [1.009, 7.103, -11.182], [0.796, 1.497, -11.186], [3.335, 8.439, -11.08], [0.543, 4.048, -11.062], [0.031, 5.715, -10.41], [2.55, 1.328, -10.363], [2.447, 7.226, -9.863], [0.113, 2.873, -9.645], [1.562, 5.729, -9.03], [4.199, 6.991, -9.014], [4.045, 1.464, -9.019], [4.206, 4.434, -8.988], [1.858, 2.73, -9.004], [1.73, 0.123, -8.943], [4.968, 8.589, -8.155], [2.51, 4.337, -8.123], [4.978, 5.746, -7.561], [2.48, 1.44, -7.513], [0.975, 4.301, -6.772], [3.478, 8.621, -6.77], [0.755, 7.312, -6.759], [0.739, 1.317, -6.751], [3.258, 3.002, -6.732], [3.25, 5.622, -6.727], [0.001, 2.876, -5.886], [2.49, 7.189, -5.902], [4.983, -0.001, -5.304], [2.497, 4.315, -5.294], [1.741, 8.507, -4.514], [4.224, 1.563, -4.498], [1.515, 2.875, -4.501], [4.235, 4.188, -4.496], [1.729, 5.883, -4.504], [4.005, 7.192, -4.503], [2.492, 1.439, -3.657], [0.0, 5.755, -3.657], [0.0, 2.878, -3.064], [2.492, 7.194, -3.064], [0.757, 4.445, -2.24], [3.249, 2.75, -2.24], [0.979, 1.439, -2.24], [3.249, 0.128, -2.24], [0.757, 7.066, -2.24], [3.471, 5.755, -2.24], [2.492, 4.316, -1.417], [0.0, 0.0, -1.417], [2.492, 1.439, -0.823], [0.0, 5.755, -0.823], [4.228, 1.311, 0.0], [1.736, 3.006, 0.0], [4.005, 4.316, 0.0], [1.736, 5.627, 0.0], [4.228, 7.322, 0.0], [1.513, 8.633, 0.0], [0.0, 2.878, 0.823], [2.492, 7.194, 0.823], [2.492, 4.316, 1.417], [4.984, 8.633, 1.417], [3.249, 5.884, 2.24], [0.757, 4.188, 2.24], [3.471, 2.878, 2.24], [0.757, 1.567, 2.24], [3.249, 8.505, 2.24], [0.979, 7.194, 2.24], [0.0, 5.755, 3.064], [2.492, 1.439, 3.064], [0.0, 2.878, 3.657], [2.492, 7.194, 3.657], [1.737, 2.749, 4.489], [4.24, 4.442, 4.492], [1.511, 5.754, 4.503], [4.232, 7.065, 4.485], [1.729, 0.137, 4.49], [4.016, 1.444, 4.509], [2.507, 4.313, 5.291], [4.977, 8.626, 5.288], [0.02, 5.764, 5.9], [2.479, 1.442, 5.892], [3.258, 5.649, 6.691], [3.442, 8.639, 6.728], [0.802, 7.364, 6.735], [3.203, 3.009, 6.752], [0.957, 4.292, 6.771], [0.808, 1.373, 6.833], [2.537, 7.174, 7.637], [4.899, 2.917, 7.65], [0.025, 0.023, 8.077], [2.468, 4.37, 8.094], [4.279, 1.552, 8.887], [1.726, 5.905, 8.9], [4.165, 4.235, 8.913], [4.03, 7.296, 8.921], [1.605, 8.548, 9.271], [1.649, 3.097, 9.358], [4.937, 5.794, 9.514], [2.633, 1.488, 9.617], [1.577, 7.876, 11.289], [1.505, 3.498, 11.403], [2.792, 5.713, 11.616], [4.041, 7.836, 11.607], [0.24, 1.381, 11.644], [4.022, 3.554, 11.661], [0.372, 5.693, 11.761], [2.72, 1.353, 11.852], [0.338, 8.575, 13.635], [2.748, 4.272, 13.67], [0.295, 4.277, 13.72], [2.78, 8.559, 13.713], [1.514, 2.142, 13.725], [1.556, 6.426, 13.727], [4.013, 6.447, 13.715], [4.055, 2.142, 13.751], [0.286, 5.664, 15.819], [0.295, 1.34, 15.818], [2.788, 5.661, 15.816], [2.789, 1.346, 15.817], [4.029, 3.541, 15.832], [4.035, 7.855, 15.809], [1.544, 3.494, 15.814], [1.533, 7.807, 15.8], [2.779, 4.296, 17.933], [2.778, -0.023, 17.922], [1.54, 6.429, 17.919], [1.54, 2.115, 17.931], [0.3, 4.295, 17.932], [0.296, -0.021, 17.926], [4.031, 6.471, 17.925], [4.032, 2.155, 17.93], [0.295, 5.66, 20.028], [0.292, 1.345, 20.033], [2.788, 5.662, 20.034], [2.787, 1.347, 20.024], [4.032, 3.54, 20.039], [4.034, 7.849, 20.034], [1.538, 3.492, 20.067], [1.541, 7.801, 20.046]]}, "structure_relaxed_in_r2scan": {"lattice_angstrom": [[4.984, 0.0, 0.0], [0.0, 8.633, 0.0], [-1.455, -2.986, 38.421]], "species": ["Mo", "Mo", "Ni", "Ni", "Ni", "Ni", "Ni", "Ni", "Ni", "Ni", "Ni", "Ni", "Ni", "Ni", "Mo", "Mo", "Ga", "O", "Ga", "O", "O", "O", "O", "O", "Ga", "Ga", "Ga", "Ga", "O", "O", "O", "O", "O", "O", "Ga", "Ga", "Ga", "Ga", "O", "O", "O", "O", "O", "O", "Ga", "Ga", "Ga", "Ga", "O", "O", "O", "O", "O", "O", "Ga", "Ga", "Ga", "Ga", "O", "O", "O", "O", "O", "O", "Ga", "Ga", "Ga", "Ga", "O", "O", "O", "O", "O", "O", "Ga", "Ga", "Ga", "Ga", "O", "O", "O", "O", "O", "O", "Ga", "Ga", "Ga", "Ga", "O", "O", "O", "O", "O", "O", "Ga", "Ga", "Ga", "Ga", "O", "O", "O", "O", "O", "O", "Ga", "Ga", "Ga", "Ga", "O", "O", "O", "O", "O", "O", "Ga", "Ga", "Mo", "Mo", "Ni", "Ni", "Ni", "Ni", "Ni", "Ni", "Ni", "Ni", "Ni", "Ni", "Ni", "Ni", "Mo", "Mo", "Ni", "Ni", "Ni", "Ni", "Ni", "Ni", "Mo", "Mo", "Ni", "Ni", "Ni", "Ni", "Ni", "Ni", "Mo", "Mo", "Ni", "Ni", "Ni", "Ni", "Ni", "Ni", "Mo", "Mo"], "cartesian_positions_angstrom": [[0.936, 0.381, -16.304], [0.922, 4.745, -16.288], [3.426, 4.688, -16.245], [4.63, 2.548, -16.297], [2.207, 2.532, -16.244], [3.416, 0.369, -16.245], [4.649, 6.869, -16.214], [2.199, 6.86, -16.228], [0.847, 1.848, -14.348], [2.186, 4.065, -14.28], [4.656, 4.04, -14.243], [0.934, 6.169, -14.21], [4.583, 8.304, -14.187], [2.154, 8.328, -14.198], [3.385, 1.841, -13.866], [3.438, 6.106, -13.576], [1.141, 3.004, -12.382], [3.07, 2.373, -11.996], [0.015, 8.508, -11.919], [3.58, 5.878, -11.791], [1.007, 7.127, -11.126], [0.764, 1.502, -11.124], [3.338, 8.453, -11.02], [0.615, 4.061, -11.018], [0.028, 5.715, -10.424], [2.548, 1.351, -10.377], [2.444, 7.239, -9.848], [0.113, 2.864, -9.649], [1.571, 5.736, -8.99], [4.186, 6.984, -8.961], [4.04, 1.474, -8.969], [4.207, 4.428, -8.974], [1.842, 2.733, -8.958], [1.727, 0.132, -8.906], [4.962, 8.585, -8.164], [2.513, 4.334, -8.122], [4.989, 5.743, -7.57], [2.483, 1.439, -7.518], [0.975, 4.301, -6.741], [3.477, 8.624, -6.742], [0.756, 7.306, -6.73], [0.748, 1.321, -6.72], [3.25, 3.001, -6.696], [3.264, 5.615, -6.704], [-0.0, 2.876, -5.884], [2.493, 7.184, -5.906], [4.989, -0.001, -5.316], [2.498, 4.317, -5.298], [1.744, 8.505, -4.498], [4.226, 1.557, -4.478], [1.515, 2.88, -4.481], [4.234, 4.188, -4.478], [1.732, 5.882, -4.484], [4.008, 7.196, -4.486], [2.492, 1.439, -3.657], [0.0, 5.755, -3.657], [0.0, 2.878, -3.064], [2.492, 7.194, -3.064], [0.757, 4.445, -2.24], [3.249, 2.75, -2.24], [0.979, 1.439, -2.24], [3.249, 0.128, -2.24], [0.757, 7.066, -2.24], [3.471, 5.755, -2.24], [2.492, 4.316, -1.417], [0.0, 0.0, -1.417], [2.492, 1.439, -0.823], [0.0, 5.755, -0.823], [4.228, 1.311, 0.0], [1.736, 3.006, 0.0], [4.005, 4.316, 0.0], [1.736, 5.627, 0.0], [4.228, 7.322, 0.0], [1.513, 8.633, 0.0], [0.0, 2.878, 0.823], [2.492, 7.194, 0.823], [2.492, 4.316, 1.417], [4.984, 8.633, 1.417], [3.249, 5.884, 2.24], [0.757, 4.188, 2.24], [3.471, 2.878, 2.24], [0.757, 1.567, 2.24], [3.249, 8.505, 2.24], [0.979, 7.194, 2.24], [0.0, 5.755, 3.064], [2.492, 1.439, 3.064], [0.0, 2.878, 3.657], [2.492, 7.194, 3.657], [1.735, 2.764, 4.471], [4.242, 4.442, 4.502], [1.515, 5.749, 4.494], [4.232, 7.063, 4.468], [1.728, 0.135, 4.462], [4.012, 1.441, 4.473], [2.502, 4.315, 5.32], [4.982, 8.632, 5.28], [0.01, 5.764, 5.915], [2.493, 1.45, 5.878], [3.238, 5.66, 6.703], [3.462, 8.636, 6.674], [0.804, 7.336, 6.708], [3.207, 3.012, 6.724], [0.983, 4.312, 6.797], [0.802, 1.374, 6.736], [2.542, 7.212, 7.615], [4.895, 2.915, 7.604], [0.053, 0.006, 8.044], [2.473, 4.396, 8.162], [4.338, 1.549, 8.806], [1.727, 5.973, 9.021], [4.211, 4.263, 8.845], [4.044, 7.275, 8.906], [1.733, 8.514, 9.009], [1.8, 3.063, 9.416], [4.875, 5.765, 9.661], [2.722, 1.384, 9.608], [2.01, 7.429, 10.909], [1.873, 3.13, 11.479], [3.209, 5.338, 11.686], [4.467, 7.451, 11.642], [0.719, 0.96, 11.713], [4.4, 3.145, 11.76], [0.784, 5.351, 11.776], [3.112, 0.914, 11.792], [0.755, 8.156, 13.701], [3.18, 3.862, 13.752], [0.723, 3.858, 13.748], [3.211, 8.157, 13.728], [1.955, 1.695, 13.776], [1.982, 5.999, 13.75], [4.45, 6.046, 13.745], [4.463, 1.717, 13.761], [0.716, 5.265, 15.838], [0.714, 0.944, 15.847], [3.22, 5.265, 15.841], [3.22, 0.946, 15.849], [4.458, 3.137, 15.862], [4.462, 7.463, 15.819], [1.966, 3.085, 15.844], [1.968, 7.401, 15.814], [3.204, 3.883, 17.959], [3.203, -0.436, 17.943], [1.969, 6.014, 17.934], [1.967, 1.695, 17.966], [0.733, 3.882, 17.959], [0.731, -0.435, 17.945], [4.46, 6.06, 17.94], [4.463, 1.744, 17.96], [0.72, 5.267, 20.046], [0.72, 0.95, 20.07], [3.212, 5.267, 20.055], [3.219, 0.955, 20.054], [4.459, 3.153, 20.067], [4.461, 7.46, 20.041], [1.969, 3.088, 20.091], [1.964, 7.397, 20.065]]}}], "notes_on_the_results": {"notes": ["the relaxation of cell 2 stopped before it had settled, so those values aren't a fully relaxed interface's"]}, "run_times": ["structure search with the learned potential PET-MAD, 2 runs (138 to 156 atoms): 1,025 to 1,153 s each on 16 vCPUs (AMD EPYC).", "r²SCAN relaxation in our DFT code, 2 runs (138 to 156 atoms): 370 to 1,384 s each on 16 vCPUs (AMD EPYC).", "r²SCAN single point in our DFT code (138 atoms): 670 s on 16 vCPUs (AMD EPYC).", "r²SCAN single point in our DFT code (156 atoms): 303 s on 16 vCPUs (AMD EPYC)."]}